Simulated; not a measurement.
{"formula": "Ag2GeTeS2", "space_group": "Imm2", "property": "a calculation that gave no result", "of": {"calculation": "a switching path"}, "method": {"name": "a switching path, for the crystal as relaxed in r²SCAN+rVV10", "program": "The DFT code for the ground state"}, "notes": ["The remaining notes are on the crystal's structure and ground state.", "r²SCAN+rVV10 puts Cu's and Ag's filled d levels too high, so such a compound's gap is typically 0.6 to 1.1 eV too narrow, and can close."], "structure": {"cell": {"a": 4.113, "b": 11.938, "c": 6.065}, "sites": [["Ag", "4d", 0, 0.3204, 0], ["Ge", "2a", 0, 0, 0.0779], ["Te", "2b", 0, 0.5, 0.3006], ["S", "4d", 0, 0.1577, 0.2643]], "relaxed_in": "r²SCAN+rVV10", "starting_structure": "a calculated one, made by putting other elements into a structure from the Materials Project or the Crystallography Open Database and relaxing it with the learned potential PET-OMat"}, "ground_state": {"method": "r²SCAN+rVV10", "program": "dft", "energy_above_hull_meV_per_atom": 37, "magnetic_order": "none"}, "notes_on_the_results": {"notes": ["The polarisation would be the change from a reference, a non-polar structure halfway to the reversed crystal, and each one that DFT was given couldn't be relaxed, or changed too far as it relaxed. The search found only far references, which take a large shear, or a shift of over 1.2 Å for some atom or 0.56 Å as a root mean square. A real crystal may well not switch by so long a route. Of four far references that were found, DFT was given only the nearest two."]}, "run_times": {"this_calculation": ["The learned potential PET-OMat, screening of polarisation-switching paths (6 atoms, 4 paths): 17 s on 4 vCPUs (AMD EPYC).", "r²SCAN+rVV10 relaxation, 2 runs (6 atoms, 128 k-points): 32 s (13 steps) and 57 s (21 steps) on 4 vCPUs (Intel Xeon).", "r²SCAN+rVV10 relaxation, 3 runs (6 atoms): from 10 s (400 k-points, 5 steps) to 14 s (432 k-points, 9 steps) on 16 vCPUs, summing to 36 s.", "r²SCAN+rVV10 single point, 2 runs (6 atoms): 18 s (800 k-points) and 29 s (960 k-points) on 4 vCPUs (Intel Xeon).", "Together these used 20 vCPU-minutes."]}}